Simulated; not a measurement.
{"formula": "Zr3Ge0.75As0.25", "space_group": "P4_2/n", "property": "random alloy", "of": {"alloy": "Zr3Ge1-xAsx", "x": 0.25}, "method": {"name": "r²SCAN on a special quasirandom cell of 64 atoms, at 0 K and without the entropy of mixing", "program": "The DFT code, and icet 4.0 for the arrangement", "known_error": "We have no test on such alloys, and in our tests on eight alloys of two metals, the mixing energy missed the measured or fitted one by 17 meV per atom on average, and by 48 in Cu–Au."}, "notes": ["Neither end member was found to have moments, and the cell was calculated without spin.", "The cell holds only 4 As atoms, so it is a rough stand-in for a random alloy.", "The distances are means over each shared site's 9 nearest atoms."], "values": {"mixing_energy_meV_per_atom": -2.2, "interaction_parameter_eV_per_shared_site": -0.046, "formation_energy_eV_per_atom": -0.658, "density_g_per_cm3": 6.85, "volume_Å3_per_atom": 21.02, "volume_above_vegards_law_percent": 0.0, "mean_nearest_neighbour_distances_Å": {"Zr–Ge": 2.84, "Zr–As": 2.84}}, "structure": {"origin_choice": 2, "cell": {"a": 11.084, "c": 5.476}, "sites": [["Zr", "8g", 0.0343, 0.5695, 0.2423], ["Zr", "8g", 0.1106, 0.2233, 0.0304], ["Zr", "8g", 0.1434, 0.6681, 0.7161], [{"Ge": 0.75, "As": 0.25}, "8g", 0.045, 0.2085, 0.5376]], "relaxed_in": "r²SCAN", "starting_structure": "one between the relaxed Zr3Ge and Zr3As, both begun in the structure of Zr3Ge, which is a calculated one from the Materials Project"}, "ground_state": {"method": "r²SCAN", "program": "dft", "energy_above_hull_meV_per_atom": 4}, "notes_on_the_results": {"notes": ["Among measured and predicted phases the hull is of Zr2Ge (I4/mcm), Zr3As (P4_2/n) and Zr, and lies 6 meV per atom below the end members in this structure, from which the mixing energy is taken.", "The mixing energy takes the end members on the cell's own k-points, and would be −2.1 meV per atom with them on their usual meshes. In our tests on small cells of metals, the k-points left errors of up to 4 meV per atom in the mixing energy.", "The structure is the supercell's average, in Zr3Ge's symmetry, and the atoms lie up to 0.02 Å from its sites. A learned potential took the relaxation's first steps, and DFT finished it.", "The formation energy is relative to ω-Zr (lower in r²SCAN than its usual form), black As (not its usual form) and diamond Ge."]}, "run_times": {"this_property": ["The learned potential PET-MAD, first guess at the structure, which DFT may not use, 2 runs (32 atoms): 13 to 17 s each on 4 vCPUs.", "r²SCAN single point, 13 runs (32 atoms): from 66 s to 11 min (both of those: 72 k-points, spin-polarised, light settings) on 4 vCPUs, summing to 49 min.", "r²SCAN single point, 9 runs: from 12 s (32 atoms, 64 k-points, light settings) to 90 s (32 atoms, 72 k-points, spin-polarised, light settings) on 16 vCPUs, summing to 6.8 min.", "r²SCAN single point, 5 runs (32 atoms, 72 k-points, spin-polarised, light settings): 3 to 7 s each on one H100 GPU, summing to 23 s.", "r²SCAN relaxation (32 atoms, 72 k-points, 6 steps): 34 s on 16 vCPUs (AMD EPYC).", "r²SCAN single point with band energies (32 atoms, 72 k-points, bands at 71 k-points): 58 s on 16 vCPUs (Intel Xeon).", "r²SCAN single point (32 atoms, 12 k-points, spin-polarised): 1.9 min on 4 vCPUs (Intel Xeon).", "r²SCAN single point, 19 runs: from 13 s (32 atoms, 72 k-points, light settings) to 1.9 min (64 atoms, 72 k-points) on 16 vCPUs, summing to 19 min.", "r²SCAN relaxation, 2 runs (6 steps): 48 s (32 atoms, 72 k-points) and 2.6 min (64 atoms, 36 k-points) on 16 vCPUs.", "r²SCAN single point with band energies (32 atoms, 72 k-points, bands at 71 k-points): 40 s on 16 vCPUs (Intel Xeon).", "The learned potential PET-MAD, relaxations of the shaken end members, with the choice of their supercell (64 atoms): 44 s on 4 vCPUs (AMD EPYC).", "icet and the learned potential PET-MAD, search for a special quasirandom structure, and its relaxation to start DFT from (64 atoms): 39 s on 4 vCPUs (AMD EPYC).", "Together these used 12 vCPU-hours and 23 s of an H100.", "Its runs, timed or not, include those on its pure end members."]}}